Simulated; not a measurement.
{"fragment": "CHCHCHC(CH)CHC", "formula": "C7H5", "covered_by": "O*, 4 in the cell, or 3.9 a nm²", "face": "Ru(0001)", "about": "Part of a network of reactions for the thermal atomic layer deposition of Ru on itself. The slab was cut from the crystal at rev-vdW-DF2's lattice (a = 2.711, c = 4.276 Å), and is 6.4 Å thick, with its lowest 50% of atoms held. In rev-vdW-DF2's tests of this slab with Cl, CO and an adatom, a finer k-mesh than the energies' moved an energy of adsorption by up to 0.01 eV (0.5%), a wider cell (where the site was the same) by 0.01 eV (0.6%), and more held layers by 0.07 eV (3.3%), where the percentages are of those energies' mean size.", "method": "Plane-wave PAW DFT in our DFT code. rev-vdW-DF2 made the structures and vibrations, from starts that learned potentials proposed, and r²SCAN+rVV10, optB88-vdW and RPBE are single points on those structures. optB88-vdW is close kin to rev-vdW-DF2, so their agreement shows little. RPBE has no dispersion, so it binds large fragments too weakly, to the slab and to each other. A star marks what is adsorbed. Energies are electronic, with no zero-point energy unless they say so. PET-MAD ran with D3 dispersion. The slab is Ru64, with its lowest 32 atoms held, in a cell of 1.02 nm² by 25 Å, with a dipole correction. Its k-mesh is 2×2 shifted for structures and 3×3 shifted for energies, which are extrapolated from a Gaussian smearing of 0.2 eV. Each energy had a search for lower electronic states. rev-vdW-DF2's also tested for a magnet, and the other methods have spin only where it found one. In a bond or a structure the slab's atoms are marked (s) and the layer's (l), and z is from the slab's highest atom under the layer alone. Atoms count as bonded within 1.22 times the sum of their covalent radii plus 0.1 Å, and hollows of different stacking aren't told apart. Wavenumbers are with the slab held still, so by the reduced mass the stretch of a bond to one of its atoms is too low, by up to about half where that atom is much the lighter. The layer is held still too, so the stretch of a heavy atom's bond to one of its light atoms can be several times too low. The layer's copies are spectators, and whatever the equation names is added to them. Every structure has that same count, which stay whole on the slab but are arranged anew, and its energy is taken against the layer alone, as its own search arranged it, which needn't be the lowest way. What is added can squeeze the spectators into the rest of a small cell, which can cost more than on a wide face at this coverage. Only a metal atom that is added, bare or in a complex, may bond to spectators, and not if one of its ligands is their like. Any other bond to one counts as another species, and so as another step. Whether such a layer would form, or last at a process's temperature, isn't tested here.", "the_layer_alone_in_rev-vdW-DF2": {"copies_by_their_bonds": {"O to 3 Ru": 4}}, "known_errors": ["Against 9 binding energies of H, O and small molecules on Ru, Rh and Ir, derived from measurements, the mean absolute error was 0.33 eV (29% of the mean size) in rev-vdW-DF2, 0.49 (43%) in r²SCAN+rVV10, 0.33 (29%) in optB88-vdW and 0.29 (25%) in RPBE. In rev-vdW-DF2, all of them were too strong. RPBE's error is mostly that of NH₃ and two alkanes, which it binds too weakly or not at all. In rev-vdW-DF2, 7 differences between them of over 0.2 eV (0.61 on average) were 25% off, and 100% had the right sign. So rev-vdW-DF2 missed our pass mark (0.2 eV and 25%, with differences under 50% off and 85% right in sign). Trends between faces are barely tested. No measured case had a halogen, a precursor or a large ligand, or was on Mo or a compound.", "That check is of clean faces. Among spectators only two values were checked, water's binding among O on Ru and CO's barrier to burning among O on Rh (with 0.44 of a layer, against the measured 0.5), and the mean absolute error was 0.18 eV (20% of the mean size) in rev-vdW-DF2, 0.33 (37%) in r²SCAN+rVV10, 0.18 (21%) in optB88-vdW and 0.27 (30%) in RPBE. These are too few for a pass.", "A lower arrangement may exist. A fragment that is no step's reactant has seldom had such a start.", "Of 161 random states and tops on covered faces, a search twice as long from another seed found one lower by over 0.1 eV for 29 (18%), by 1.12 eV at most, and only a higher one for 25. It found one for 1 of the 2 that had none.", "In 14 random cases with no spin in the narrower cells, VASP's r²SCAN+rVV10 gave the saddles' heights over their two ends within 0.008 eV of this program's on average (1.0% of their mean size), and 0.04 eV at worst."], "search": "The learned potential PET-MAD relaxed 56 starts, and then 32 changes to the lowest. Some were set aside, as it broke up (10 starts); it bonded to a spectator (1 start). Another learned potential relaxed the lowest again. DFT relaxed 5 of the proposed structures.", "reaction": "7 CH4(g) → CHCHCHC(CH)CHC* + 11.5 H2(g)", "its_energy_eV": {"covered": {"rev-vdW-DF2": 6.86, "r²SCAN+rVV10": 7.76, "optB88-vdW": 7.14, "RPBE": 9.73, "range": "2.87 eV, 36% of their mean size (0.90 eV without RPBE)", "signs": "agree"}, "clean": {"rev-vdW-DF2": 5.84, "r²SCAN+rVV10": 6.51, "optB88-vdW": 6.21, "RPBE": 8.66}}, "rise_from_the_clean_face_eV": {"rev-vdW-DF2": 1.01, "r²SCAN+rVV10": 1.25, "optB88-vdW": 0.93, "RPBE": 1.06, "range": "0.32 eV, 30% of their mean size (0.32 eV without RPBE)", "signs": "agree"}, "in_rev-vdW-DF2": {"bonded": "C to 3 Ru (×2); C to 1 Ru (×4); C to 2 Ru", "bonded_on_the_clean_face": "C to 3 Ru (×3); C to 1 Ru (×4); H to 1 Ru", "bonds_to_the_slab_Å": {"C1–Ru(s)": [1.99, 2.02, 2.08], "C2–Ru(s)": [2.32], "C4–Ru(s)": [2.29], "C5–Ru(s)": [2.06, 2.08], "C7–Ru(s)": [2.25], "C9–Ru(s)": [2.28], "C11–Ru(s)": [2.06, 2.17, 2.48]}, "own_bonds_Å": {"C1–C2": 1.42, "C2–C4": 1.5, "C4–C5": 1.49, "C4–C7": 1.42, "C7–C9": 1.47, "C9–C11": 1.43}, "bader_charge_e": -1.09, "bader_charges_e": {"C1": -0.45, "C2": -0.08, "C4": -0.07, "C5": -0.29, "C7": -0.1, "C9": -0.09, "C11": -0.34}, "work_function_eV": {"the_layer_alone": 5.46, "with_it": 4.77}, "wavenumbers_cm-1": "171 193 271 327 355 373 399 444 497 518 529 542 597 630 692 729 755 778 826 839 884 951 1076 1080 1102 1140 1173 1252 1305 1346 1405 2905 2949 3013 3045 3060", "to_the_nearest_spectators_Å": ["H8–O(l) 2.50", "C1–O(l) 2.85", "C9–O(l) 3.58"], "structure_Å": "C1 0.00 0.00 1.26; C2 0.51 -1.03 2.09; H3 1.27 -0.93 2.86; C4 -0.40 -2.22 2.00; C5 -1.79 -1.84 1.63; H6 -2.41 -1.42 2.44; C7 -0.01 -3.57 2.15; H8 0.97 -3.80 2.58; C9 -1.01 -4.65 2.13; H10 -0.82 -5.50 2.81; C11 -2.32 -4.46 1.61; H12 -3.14 -4.95 2.18; Ru(s) 1.42 -0.79 -0.03; Ru(s) 0.05 1.61 0.10; Ru(s) -1.36 -0.72 -0.04; Ru(s) 0.14 -3.11 -0.04; Ru(s) -2.64 -3.04 0.15; Ru(s) -1.24 -5.39 -0.02; Ru(s) -3.99 -5.38 0.02; O(l) 2.89 -4.70 1.25; O(l) 1.55 2.39 1.21; O(l) 1.43 -7.08 1.18"}, "run_times": ["a search for a fragment's layers with the learned potential PET-MAD (82 atoms): 707 s on 16 vCPUs (AMD EPYC).", "anneals by molecular dynamics, and relaxations with a learned potential, and not DFT (68 atoms): 100 s on one shared H100.", "relaxations with a learned potential, and not DFT, 2 runs (68 to 80 atoms): 1 to 2 s each on one shared H100.", "rev-vdW-DF2 relaxation of a slab in our DFT code, 10 runs (68 to 80 atoms): 27 to 228 s each on 16 vCPUs (AMD EPYC, Intel Xeon).", "rev-vdW-DF2 single point on a slab in our DFT code, with a search for lower electronic states, 4 runs (68 to 80 atoms): 25 to 437 s each on 16 vCPUs (AMD EPYC, Intel Xeon).", "a search for a fragment's poses with the learned potential PET-MAD (76 atoms): 210 s on 16 vCPUs (AMD EPYC).", "a search for a fragment's poses among spectators with the learned potential PET-MAD (80 atoms): 309 s on 16 vCPUs (Intel Xeon).", "r²SCAN+rVV10 single point on a slab in our DFT code, with a search for lower electronic states, 2 runs (68 to 80 atoms): 237 to 250 s each on 16 vCPUs (Intel Xeon).", "optB88-vdW single point on a slab in our DFT code, with a search for lower electronic states, 2 runs (68 to 80 atoms): 97 to 125 s each on 16 vCPUs (AMD EPYC, Intel Xeon).", "RPBE single point on a slab in our DFT code, with a search for lower electronic states, 2 runs (68 to 80 atoms): 50 to 54 s each on 16 vCPUs (AMD EPYC, Intel Xeon).", "rev-vdW-DF2 force constants of an adsorbate by finite differences in our DFT code, 2 runs (80 atoms): 517 to 867 s each on 16 vCPUs (AMD EPYC)."]}